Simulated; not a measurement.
{"material": "amorphous Ga₀.₆Ti₀.₄O₁.₇ on GaN", "family": "amorphous insulators on GaN and silicon carbide", "design": {"channel": "GaN", "host": "Ga", "guest": "Ti", "share": 0.4, "nitrogen": 0}, "what": "one periodic stack of amorphous Ga₀.₆Ti₀.₄O₁.₇ and GaN(0001), with two interfaces", "formula": "Ga146Ti17H18N120O82", "method": "Quenched from the melt with the learned potential PET-MAD, and partly relaxed in r²SCAN with the channel's inner planes held. The barriers use this stack's line-up, HSE06 edges for the channel, and dielectric-dependent PBE0 edges for the vibrating glass. The channel is two mirrored halves, whose backs are capped with hydrogen and face each other across a gap.", "check_against_measurements": {"summary": "Barriers for holes were compared with 18 photoemission values from three groups, mostly of simple oxides on GaN. A change of insulator within one group's values was 0.63 eV off, against 1.03 eV for predicting no change, but among the metal oxides alone it was hardly better than predicting no change. Barriers for electrons failed the same check (1.6 eV off, no better than no change), and oxynitrides, the interface's own dipole and the other properties are unchecked.", "properties": {"barrier for holes": {"bar": "missed, with an error in a change of 0.63 eV, where 0.5 was allowed and predicting no change gives 1.03", "least_change_taken_as_resolved": "0.65 eV"}}, "failed": {"barrier for electrons": "an error in a change of 1.63 eV, against a bar of 0.50 and 1.60 for predicting no change"}}, "known_limit": "Against 12 measured cases on GaN and SiC, ten of this method's conduction edges were within about 0.8 eV, as often high as low. MgO's was about 3 eV too low, and that of an oxide of Al and Ti 1.5 eV too high. So a change in the barrier for electrons between insulators was no better than predicting none.", "caveats": ["By our own rule, a cell is partly crystallised if its cations' strongest Bragg peak is over half a perfect crystal's. Glassy ones have 0.15 to 0.4 of it, and some lie between.", "The hybrid's gaps of these glasses can miss those of real films by about 2 eV either way. Silica's is 9.9 eV against a measured 8.9 (Afanas'ev and Stesmans, 2000), and MgO's barriers on GaN are 2.3 eV for holes and 0.1 for electrons, against a measured 1.2 and 2.8 (Supardan and colleagues, 2019)."], "against_photoemission": "This very pair wasn't compared. In the check's Ga₂O₃ on GaN, the insulator's conduction edge over the channel's valence edge is 0.38 eV below one group's measured value, and the barrier for holes is within 0.1 eV of one group's measured value. This design may miss by another amount.", "quench_ps": 13.8, "partly_crystallised": false, "strongest_bragg_peak_of_the_cations": 0.227, "barriers_ev": {"electrons": 1.071, "holes": 1.342}, "r2scan_gap_at_one_k_point_ev": 2.248, "largest_force_left_ev_angstrom": 0.292, "structure_from_learned_potential": {"lattice_angstrom": [[9.567, 5.524, 0.0], [-9.567, 5.524, 0.0], [0.0, 0.0, 45.703]], "sites_fractional": [["Ga", 0.9989, 0.4987, 0.6147], ["Ga", 0.1643, 0.8324, 0.6124], ["Ga", 0.0002, 0.0003, 0.6135], ["Ga", 0.1677, 0.3322, 0.6137], ["Ga", 0.3342, 0.6674, 0.6121], ["Ga", 0.3317, 0.1661, 0.6116], ["Ga", 0.5017, 0.496, 0.6132], ["Ga", 0.6605, 0.8284, 0.6151], ["Ga", 0.4992, 0.9981, 0.6119], ["Ga", 0.6662, 0.3311, 0.6143], ["Ga", 0.8356, 0.673, 0.6131], ["Ga", 0.8302, 0.1629, 0.6161], ["N", 0.1648, 0.6647, 0.5997], ["N", 0.3325, 0.9988, 0.5997], ["N", 0.1647, 0.1666, 0.599], ["N", 0.335, 0.4991, 0.6], ["N", 0.4998, 0.8318, 0.5988], ["N", 0.5015, 0.3306, 0.5989], ["N", 0.6653, 0.6663, 0.5997], ["N", 0.8289, 0.996, 0.6014], ["N", 0.6678, 0.1657, 0.6001], ["N", 0.8332, 0.5016, 0.6014], ["N", 0.0005, 0.8361, 0.5983], ["N", 0.9974, 0.3298, 0.601], ["Ga", 0.1661, 0.6661, 0.557], ["Ga", 0.3331, 0.9998, 0.5567], ["Ga", 0.166, 0.1667, 0.5566], ["Ga", 0.3337, 0.4996, 0.5571], ["Ga", 0.5006, 0.8329, 0.5565], ["Ga", 0.5007, 0.3334, 0.5567], ["Ga", 0.6665, 0.6671, 0.5571], ["Ga", 0.8324, 0.9994, 0.5579], ["Ga", 0.6676, 0.1669, 0.5573], ["Ga", 0.8334, 0.5003, 0.5577], ["Ga", 0.9999, 0.834, 0.5564], ["Ga", 0.9993, 0.3324, 0.5578], ["N", 0.0, 0.5, 0.5431], ["N", 0.1667, 0.8333, 0.5431], ["N", 0.0, 0.0, 0.5431], ["N", 0.1667, 0.3333, 0.5431], ["N", 0.3333, 0.6667, 0.5431], ["N", 0.3333, 0.1667, 0.5431], ["N", 0.5, 0.5, 0.5431], ["N", 0.6667, 0.8333, 0.5431], ["N", 0.5, 0.0, 0.5431], ["N", 0.6667, 0.3333, 0.5431], ["N", 0.8333, 0.6667, 0.5431], ["N", 0.8333, 0.1667, 0.5431], ["Ga", 0.0, 0.5, 0.5003], ["Ga", 0.1667, 0.8333, 0.5003], ["Ga", 0.0, 0.0, 0.5003], ["Ga", 0.1667, 0.3333, 0.5003], ["Ga", 0.3333, 0.6667, 0.5003], ["Ga", 0.3333, 0.1667, 0.5003], ["Ga", 0.5, 0.5, 0.5003], ["Ga", 0.6667, 0.8333, 0.5003], ["Ga", 0.5, 0.0, 0.5003], ["Ga", 0.6667, 0.3333, 0.5003], ["Ga", 0.8333, 0.6667, 0.5003], ["Ga", 0.8333, 0.1667, 0.5003], ["N", 0.1667, 0.6667, 0.4863], ["N", 0.3333, 1.0, 0.4863], ["N", 0.1667, 0.1667, 0.4863], ["N", 0.3333, 0.5, 0.4863], ["N", 0.5, 0.8333, 0.4863], ["N", 0.5, 0.3333, 0.4863], ["N", 0.6667, 0.6667, 0.4863], ["N", 0.8333, 1.0, 0.4863], ["N", 0.6667, 0.1667, 0.4863], ["N", 0.8333, 0.5, 0.4863], ["N", 0.0, 0.8333, 0.4863], ["N", 1.0, 0.3333, 0.4863], ["Ga", 0.1667, 0.6667, 0.4434], ["Ga", 0.3333, 1.0, 0.4434], ["Ga", 0.1667, 0.1667, 0.4434], ["Ga", 0.3333, 0.5, 0.4434], ["Ga", 0.5, 0.8333, 0.4434], ["Ga", 0.5, 0.3333, 0.4434], ["Ga", 0.6667, 0.6667, 0.4434], ["Ga", 0.8333, 1.0, 0.4434], ["Ga", 0.6667, 0.1667, 0.4434], ["Ga", 0.8333, 0.5, 0.4434], ["Ga", 0.0, 0.8333, 0.4434], ["Ga", 1.0, 0.3333, 0.4434], ["N", 0.0, 0.5, 0.4294], ["N", 0.1667, 0.8333, 0.4294], ["N", 0.0, 0.0, 0.4294], ["N", 0.1667, 0.3333, 0.4294], ["N", 0.3333, 0.6667, 0.4294], ["N", 0.3333, 0.1667, 0.4294], ["N", 0.5, 0.5, 0.4294], ["N", 0.6667, 0.8333, 0.4294], ["N", 0.5, 0.0, 0.4294], ["N", 0.6667, 0.3333, 0.4294], ["N", 0.8333, 0.6667, 0.4294], ["N", 0.8333, 0.1667, 0.4294], ["Ga", 0.0, 0.5, 0.3866], ["Ga", 0.1667, 0.8333, 0.3866], ["Ga", 0.0, 0.0, 0.3866], ["Ga", 0.1667, 0.3333, 0.3866], ["Ga", 0.3333, 0.6667, 0.3866], ["Ga", 0.3333, 0.1667, 0.3866], ["Ga", 0.5, 0.5, 0.3866], ["Ga", 0.6667, 0.8333, 0.3866], ["Ga", 0.5, 0.0, 0.3866], ["Ga", 0.6667, 0.3333, 0.3866], ["Ga", 0.8333, 0.6667, 0.3866], ["Ga", 0.8333, 0.1667, 0.3866], ["N", 0.1667, 0.6667, 0.3726], ["N", 0.3333, 1.0, 0.3726], ["N", 0.1667, 0.1667, 0.3726], ["N", 0.3333, 0.5, 0.3726], ["N", 0.5, 0.8333, 0.3726], ["N", 0.5, 0.3333, 0.3726], ["N", 0.6667, 0.6667, 0.3726], ["N", 0.8333, 1.0, 0.3726], ["N", 0.6667, 0.1667, 0.3726], ["N", 0.8333, 0.5, 0.3726], ["N", 0.0, 0.8333, 0.3726], ["N", 1.0, 0.3333, 0.3726], ["H", 0.3333, 1.0, 0.3503], ["H", 0.1667, 0.1667, 0.3503], ["H", 0.3333, 0.5, 0.3503], ["H", 0.5, 0.8333, 0.3503], ["H", 0.6667, 0.6667, 0.3503], ["H", 0.6667, 0.1667, 0.3503], ["H", 0.8333, 0.5, 0.3503], ["H", 0.0, 0.8333, 0.3503], ["H", 1.0, 0.3333, 0.3503], ["Ga", 0.9933, 0.4948, 0.0003], ["Ga", 0.1643, 0.8261, 0.0019], ["Ga", 0.0033, 0.994, 0.0002], ["Ga", 0.1589, 0.3239, 0.9995], ["Ga", 0.3254, 0.6541, 0.0003], ["Ga", 0.3321, 0.1598, 0.9995], ["Ga", 0.492, 0.4903, 0.0005], ["Ga", 0.6633, 0.8279, 0.996], ["Ga", 0.5004, 0.9976, 0.9973], ["Ga", 0.6656, 0.328, 0.0011], ["Ga", 0.8307, 0.6659, 0.0001], ["Ga", 0.8298, 0.1622, 0.0005], ["N", 0.1621, 0.6585, 0.0149], ["N", 0.3337, 0.9946, 0.014], ["N", 0.1664, 0.162, 0.014], ["N", 0.3267, 0.49, 0.0147], ["N", 0.4958, 0.8256, 0.0116], ["N", 0.4982, 0.3269, 0.014], ["N", 0.6597, 0.6608, 0.0129], ["N", 0.8323, 0.9938, 0.0122], ["N", 0.6649, 0.1625, 0.0148], ["N", 0.8288, 0.4976, 0.0143], ["N", 0.9975, 0.8269, 0.0154], ["N", 0.9965, 0.3302, 0.0142], ["Ga", 0.1662, 0.6655, 0.0571], ["Ga", 0.3344, 0.9998, 0.0564], ["Ga", 0.1671, 0.1663, 0.0566], ["Ga", 0.3324, 0.4987, 0.0569], ["Ga", 0.5, 0.8327, 0.0553], ["Ga", 0.4998, 0.3324, 0.0567], ["Ga", 0.6657, 0.6664, 0.056], ["Ga", 0.8329, 0.9986, 0.0558], ["Ga", 0.6662, 0.1659, 0.0569], ["Ga", 0.833, 0.5001, 0.0568], ["Ga", 0.9997, 0.8325, 0.0573], ["Ga", 1.0, 0.3333, 0.0567], ["N", 0.0, 0.5, 0.0708], ["N", 0.1667, 0.8333, 0.0708], ["N", 0.0, 0.0, 0.0708], ["N", 0.1667, 0.3333, 0.0708], ["N", 0.3333, 0.6667, 0.0708], ["N", 0.3333, 0.1667, 0.0708], ["N", 0.5, 0.5, 0.0708], ["N", 0.6667, 0.8333, 0.0708], ["N", 0.5, 0.0, 0.0708], ["N", 0.6667, 0.3333, 0.0708], ["N", 0.8333, 0.6667, 0.0708], ["N", 0.8333, 0.1667, 0.0708], ["Ga", 0.0, 0.5, 0.1137], ["Ga", 0.1667, 0.8333, 0.1137], ["Ga", 0.0, 0.0, 0.1137], ["Ga", 0.1667, 0.3333, 0.1137], ["Ga", 0.3333, 0.6667, 0.1137], ["Ga", 0.3333, 0.1667, 0.1137], ["Ga", 0.5, 0.5, 0.1137], ["Ga", 0.6667, 0.8333, 0.1137], ["Ga", 0.5, 0.0, 0.1137], ["Ga", 0.6667, 0.3333, 0.1137], ["Ga", 0.8333, 0.6667, 0.1137], ["Ga", 0.8333, 0.1667, 0.1137], ["N", 0.1667, 0.6667, 0.1277], ["N", 0.3333, 1.0, 0.1277], ["N", 0.1667, 0.1667, 0.1277], ["N", 0.3333, 0.5, 0.1277], ["N", 0.5, 0.8333, 0.1277], ["N", 0.5, 0.3333, 0.1277], ["N", 0.6667, 0.6667, 0.1277], ["N", 0.8333, 1.0, 0.1277], ["N", 0.6667, 0.1667, 0.1277], ["N", 0.8333, 0.5, 0.1277], ["N", 0.0, 0.8333, 0.1277], ["N", 1.0, 0.3333, 0.1277], ["Ga", 0.1667, 0.6667, 0.1705], ["Ga", 0.3333, 1.0, 0.1705], ["Ga", 0.1667, 0.1667, 0.1705], ["Ga", 0.3333, 0.5, 0.1705], ["Ga", 0.5, 0.8333, 0.1705], ["Ga", 0.5, 0.3333, 0.1705], ["Ga", 0.6667, 0.6667, 0.1705], ["Ga", 0.8333, 1.0, 0.1705], ["Ga", 0.6667, 0.1667, 0.1705], ["Ga", 0.8333, 0.5, 0.1705], ["Ga", 0.0, 0.8333, 0.1705], ["Ga", 1.0, 0.3333, 0.1705], ["N", 0.0, 0.5, 0.1845], ["N", 0.1667, 0.8333, 0.1845], ["N", 0.0, 0.0, 0.1845], ["N", 0.1667, 0.3333, 0.1845], ["N", 0.3333, 0.6667, 0.1845], ["N", 0.3333, 0.1667, 0.1845], ["N", 0.5, 0.5, 0.1845], ["N", 0.6667, 0.8333, 0.1845], ["N", 0.5, 0.0, 0.1845], ["N", 0.6667, 0.3333, 0.1845], ["N", 0.8333, 0.6667, 0.1845], ["N", 0.8333, 0.1667, 0.1845], ["Ga", 0.0, 0.5, 0.2273], ["Ga", 0.1667, 0.8333, 0.2273], ["Ga", 0.0, 0.0, 0.2273], ["Ga", 0.1667, 0.3333, 0.2273], ["Ga", 0.3333, 0.6667, 0.2273], ["Ga", 0.3333, 0.1667, 0.2273], ["Ga", 0.5, 0.5, 0.2273], ["Ga", 0.6667, 0.8333, 0.2273], ["Ga", 0.5, 0.0, 0.2273], ["Ga", 0.6667, 0.3333, 0.2273], ["Ga", 0.8333, 0.6667, 0.2273], ["Ga", 0.8333, 0.1667, 0.2273], ["N", 0.1667, 0.6667, 0.2413], ["N", 0.3333, 1.0, 0.2413], ["N", 0.1667, 0.1667, 0.2413], ["N", 0.3333, 0.5, 0.2413], ["N", 0.5, 0.8333, 0.2413], ["N", 0.5, 0.3333, 0.2413], ["N", 0.6667, 0.6667, 0.2413], ["N", 0.8333, 1.0, 0.2413], ["N", 0.6667, 0.1667, 0.2413], ["N", 0.8333, 0.5, 0.2413], ["N", 0.0, 0.8333, 0.2413], ["N", 1.0, 0.3333, 0.2413], ["H", 0.3333, 1.0, 0.2636], ["H", 0.1667, 0.1667, 0.2636], ["H", 0.3333, 0.5, 0.2636], ["H", 0.5, 0.8333, 0.2636], ["H", 0.6667, 0.6667, 0.2636], ["H", 0.6667, 0.1667, 0.2636], ["H", 0.8333, 0.5, 0.2636], ["H", 0.0, 0.8333, 0.2636], ["H", 1.0, 0.3333, 0.2636], ["O", 0.4012, 0.1976, 0.8586], ["Ti", 0.2765, 0.6862, 0.7328], ["O", 0.3832, 0.9482, 0.8611], ["O", 0.2066, 0.0732, 0.9065], ["O", 0.8085, 0.2398, 0.9096], ["Ga", 0.4988, 0.1181, 0.8419], ["O", 0.5608, 0.5024, 0.8631], ["Ga", 0.6605, 0.1685, 0.938], ["O", 0.848, 0.8896, 0.7004], ["O", 0.0347, 0.964, 0.9615], ["Ga", 0.8289, 0.3291, 0.7507], ["O", 0.6746, 0.3374, 0.9595], ["O", 0.9785, 0.5147, 0.9596], ["O", 0.1871, 0.3482, 0.6546], ["Ga", 0.6246, 0.8462, 0.7996], ["Ga", 0.0555, 0.2241, 0.7387], ["Ga", 0.0284, 0.7005, 0.8872], ["O", 0.7353, 0.7412, 0.9059], ["O", 0.3627, 0.3375, 0.9106], ["Ga", 0.8816, 0.0451, 0.6778], ["O", 0.98, 0.9524, 0.8161], ["O", 0.091, 0.2706, 0.8026], ["Ti", 0.7038, 0.5677, 0.7404], ["Ti", 0.1702, 0.4803, 0.8744], ["O", 0.4101, 0.5981, 0.9147], ["O", 0.5447, 0.4921, 0.6524], ["Ga", 0.3864, 0.3556, 0.8691], ["Ti", 0.867, 0.7724, 0.8233], ["Ga", 0.8168, 0.5142, 0.9417], ["O", 0.0142, 0.0263, 0.6541], ["Ti", 0.0161, 0.8363, 0.6775], ["O", 0.8788, 0.54, 0.9033], ["Ti", 0.8757, 0.8459, 0.9326], ["O", 0.6989, 0.7427, 0.8124], ["Ga", 0.8396, 0.8933, 0.7408], ["O", 0.1368, 0.5412, 0.7051], ["O", 0.7798, 0.4517, 0.8538], ["O", 0.6547, 0.3079, 0.6547], ["O", 0.4299, 0.861, 0.7524], ["O", 0.6661, 0.5723, 0.7035], ["O", 0.3388, 0.8484, 0.7009], ["O", 0.6706, 0.8601, 0.757], ["O", 0.635, 0.999, 0.7007], ["O", 0.8055, 0.1383, 0.6573], ["O", 0.3094, 0.9162, 0.9151], ["O", 0.3125, 0.6708, 0.861], ["Ti", 0.3795, 0.9601, 0.7793], ["Ti", 0.7233, 0.5608, 0.88], ["Ga", 0.6145, 0.9777, 0.7405], ["O", 0.3596, 0.3324, 0.6978], ["O", 0.2853, 0.5571, 0.7598], ["O", 0.0061, 0.3521, 0.7514], ["Ti", 0.2639, 0.7373, 0.8263], ["O", 0.1295, 0.8308, 0.6516], ["Ga", 0.9591, 0.0914, 0.8], ["O", 0.8531, 0.3604, 0.7976], ["O", 0.3383, 0.144, 0.9591], ["O", 0.8435, 0.7272, 0.6521], ["O", 0.4041, 0.6368, 0.7103], ["O", 0.9608, 0.0581, 0.7583], ["O", 0.688, 0.8196, 0.9562], ["O", 0.9686, 0.6799, 0.6982], ["Ga", 0.127, 0.429, 0.7845], ["Ga", 0.1896, 0.5062, 0.6694], ["O", 0.8366, 0.1883, 0.9607], ["O", 0.3333, 0.6701, 0.6531], ["Ti", 0.2978, 0.4475, 0.9358], ["O", 0.0119, 0.8208, 0.9147], ["O", 0.0174, 0.4901, 0.6548], ["O", 0.8322, 0.6732, 0.9596], ["O", 0.1285, 0.3841, 0.9105], ["Ga", 0.3618, 0.0762, 0.8915], ["O", 0.9177, 0.6487, 0.8034], ["Ti", 0.4688, 0.8352, 0.6768], ["O", 0.1701, 0.6554, 0.905], ["Ti", 0.3774, 0.4811, 0.735], ["O", 0.1341, 0.6994, 0.7499], ["O", 0.7678, 0.0358, 0.8069], ["O", 0.4369, 0.4388, 0.9614], ["Ti", 0.3657, 0.8159, 0.8912], ["O", 0.2505, 0.3929, 0.8584], ["O", 0.2405, 0.3158, 0.746], ["Ga", 0.9581, 0.509, 0.6929], ["O", 0.6403, 0.4753, 0.9186], ["O", 0.0872, 0.6891, 0.8501], ["O", 0.0375, 0.1834, 0.6994], ["O", 0.5049, 0.1735, 0.6972], ["O", 0.8197, 0.3323, 0.7062], ["Ga", 0.9435, 0.5143, 0.8277], ["O", 0.447, 0.8133, 0.8088], ["Ga", 0.1535, 0.6497, 0.9454], ["Ti", 0.2039, 0.1958, 0.68], ["O", 0.2378, 0.8655, 0.8039], ["O", 0.3315, 0.1934, 0.6512], ["O", 0.8669, 0.7215, 0.8614], ["O", 0.18, 0.8141, 0.962], ["O", 0.4936, 0.9658, 0.6518], ["O", 0.6849, 0.1768, 0.8479], ["O", 0.2724, 0.5927, 0.9615], ["O", 0.5372, 0.8706, 0.9026], ["Ga", 0.6705, 0.6656, 0.6699], ["O", 0.6959, 0.1481, 0.7591], ["O", 0.128, 0.2927, 0.9593], ["O", 0.9185, 0.0424, 0.9226], ["O", 0.1342, 0.5672, 0.8084], ["O", 0.5206, 0.1089, 0.8024], ["O", 0.5266, 0.1962, 0.9128], ["Ga", 0.3386, 0.0203, 0.7109], ["O", 0.5438, 0.0165, 0.959], ["O", 0.9925, 0.4035, 0.858], ["O", 0.5329, 0.5087, 0.7554], ["O", 0.1762, 0.0175, 0.6965], ["O", 0.8194, 0.4935, 0.7493], ["O", 0.8552, 0.742, 0.7525], ["Ga", 0.5854, 0.7541, 0.9215], ["Ti", 0.1892, 0.9783, 0.9389], ["Ga", 0.6786, 0.1842, 0.6825], ["O", 0.3298, 0.0341, 0.7506], ["Ga", 0.7221, 0.1779, 0.8057], ["O", 0.6247, 0.7977, 0.6565], ["Ti", 0.9651, 0.2143, 0.932], ["Ga", 0.8088, 0.3183, 0.874], ["Ti", 0.4896, 0.3246, 0.9344], ["Ga", 0.972, 0.6666, 0.7654], ["Ga", 0.5, 0.317, 0.6729]]}, "structure_after_r2scan": {"lattice_angstrom": [[9.567, 5.524, 0.0], [-9.567, 5.524, 0.0], [0.0, 0.0, 45.703]], "sites_fractional": [["Ga", 0.0004, 0.5014, 0.6142], ["Ga", 0.1643, 0.8344, 0.613], ["Ga", 0.0008, 0.0034, 0.614], ["Ga", 0.1697, 0.3358, 0.6143], ["Ga", 0.3361, 0.6711, 0.6127], ["Ga", 0.3315, 0.1668, 0.6111], ["Ga", 0.5029, 0.4974, 0.6136], ["Ga", 0.6611, 0.8307, 0.6155], ["Ga", 0.5012, 0.0007, 0.6129], ["Ga", 0.667, 0.3329, 0.6133], ["Ga", 0.8358, 0.6759, 0.6136], ["Ga", 0.8319, 0.1656, 0.6157], ["N", 0.1667, 0.668, 0.5998], ["N", 0.3337, 0.9993, 0.5998], ["N", 0.1649, 0.1694, 0.599], ["N", 0.3368, 0.5025, 0.6004], ["N", 0.501, 0.8348, 0.5991], ["N", 0.5017, 0.3327, 0.5985], ["N", 0.6656, 0.6683, 0.5998], ["N", 0.8297, 0.998, 0.6014], ["N", 0.6691, 0.1672, 0.5998], ["N", 0.8346, 0.5049, 0.6013], ["N", 0.0009, 0.8388, 0.5987], ["N", 0.9994, 0.3325, 0.6009], ["Ga", 0.1666, 0.6669, 0.5571], ["Ga", 0.3334, 0.9995, 0.5569], ["Ga", 0.1658, 0.1671, 0.5568], ["Ga", 0.3339, 0.5001, 0.5574], ["Ga", 0.5007, 0.8334, 0.5568], ["Ga", 0.5007, 0.3338, 0.5565], ["Ga", 0.6665, 0.6673, 0.5573], ["Ga", 0.8324, 0.9994, 0.558], ["Ga", 0.6675, 0.1667, 0.5572], ["Ga", 0.8337, 0.5011, 0.5576], ["Ga", 1.0, 0.8343, 0.5567], ["Ga", 0.9997, 0.3326, 0.5578], ["N", 0.0, 0.5, 0.5431], ["N", 0.1667, 0.8333, 0.5431], ["N", 0.0, 0.0, 0.5431], ["N", 0.1667, 0.3333, 0.5431], ["N", 0.3333, 0.6667, 0.5431], ["N", 0.3333, 0.1667, 0.5431], ["N", 0.5, 0.5, 0.5431], ["N", 0.6667, 0.8333, 0.5431], ["N", 0.5, 0.0, 0.5431], ["N", 0.6667, 0.3333, 0.5431], ["N", 0.8333, 0.6667, 0.5431], ["N", 0.8333, 0.1667, 0.5431], ["Ga", 0.0, 0.5, 0.5003], ["Ga", 0.1667, 0.8333, 0.5003], ["Ga", 0.0, 0.0, 0.5003], ["Ga", 0.1667, 0.3333, 0.5003], ["Ga", 0.3333, 0.6667, 0.5003], ["Ga", 0.3333, 0.1667, 0.5003], ["Ga", 0.5, 0.5, 0.5003], ["Ga", 0.6667, 0.8333, 0.5003], ["Ga", 0.5, 0.0, 0.5003], ["Ga", 0.6667, 0.3333, 0.5003], ["Ga", 0.8333, 0.6667, 0.5003], ["Ga", 0.8333, 0.1667, 0.5003], ["N", 0.1667, 0.6667, 0.4863], ["N", 0.3333, 1.0, 0.4863], ["N", 0.1667, 0.1667, 0.4863], ["N", 0.3333, 0.5, 0.4863], ["N", 0.5, 0.8333, 0.4863], ["N", 0.5, 0.3333, 0.4863], ["N", 0.6667, 0.6667, 0.4863], ["N", 0.8333, 1.0, 0.4863], ["N", 0.6667, 0.1667, 0.4863], ["N", 0.8333, 0.5, 0.4863], ["N", 0.0, 0.8333, 0.4863], ["N", 1.0, 0.3333, 0.4863], ["Ga", 0.1667, 0.6667, 0.4434], ["Ga", 0.3333, 1.0, 0.4434], ["Ga", 0.1667, 0.1667, 0.4434], ["Ga", 0.3333, 0.5, 0.4434], ["Ga", 0.5, 0.8333, 0.4434], ["Ga", 0.5, 0.3333, 0.4434], ["Ga", 0.6667, 0.6667, 0.4434], ["Ga", 0.8333, 1.0, 0.4434], ["Ga", 0.6667, 0.1667, 0.4434], ["Ga", 0.8333, 0.5, 0.4434], ["Ga", 0.0, 0.8333, 0.4434], ["Ga", 1.0, 0.3333, 0.4434], ["N", 0.0, 0.5, 0.4294], ["N", 0.1667, 0.8333, 0.4294], ["N", 0.0, 0.0, 0.4294], ["N", 0.1667, 0.3333, 0.4294], ["N", 0.3333, 0.6667, 0.4294], ["N", 0.3333, 0.1667, 0.4294], ["N", 0.5, 0.5, 0.4294], ["N", 0.6667, 0.8333, 0.4294], ["N", 0.5, 0.0, 0.4294], ["N", 0.6667, 0.3333, 0.4294], ["N", 0.8333, 0.6667, 0.4294], ["N", 0.8333, 0.1667, 0.4294], ["Ga", 0.0, 0.5, 0.3866], ["Ga", 0.1667, 0.8333, 0.3866], ["Ga", 0.0, 0.0, 0.3866], ["Ga", 0.1667, 0.3333, 0.3866], ["Ga", 0.3333, 0.6667, 0.3866], ["Ga", 0.3333, 0.1667, 0.3866], ["Ga", 0.5, 0.5, 0.3866], ["Ga", 0.6667, 0.8333, 0.3866], ["Ga", 0.5, 0.0, 0.3866], ["Ga", 0.6667, 0.3333, 0.3866], ["Ga", 0.8333, 0.6667, 0.3866], ["Ga", 0.8333, 0.1667, 0.3866], ["N", 0.1667, 0.6667, 0.3726], ["N", 0.3333, 1.0, 0.3726], ["N", 0.1667, 0.1667, 0.3726], ["N", 0.3333, 0.5, 0.3726], ["N", 0.5, 0.8333, 0.3726], ["N", 0.5, 0.3333, 0.3726], ["N", 0.6667, 0.6667, 0.3726], ["N", 0.8333, 1.0, 0.3726], ["N", 0.6667, 0.1667, 0.3726], ["N", 0.8333, 0.5, 0.3726], ["N", 0.0, 0.8333, 0.3726], ["N", 1.0, 0.3333, 0.3726], ["H", 0.3333, 1.0, 0.3503], ["H", 0.1667, 0.1667, 0.3503], ["H", 0.3333, 0.5, 0.3503], ["H", 0.5, 0.8333, 0.3503], ["H", 0.6667, 0.6667, 0.3503], ["H", 0.6667, 0.1667, 0.3503], ["H", 0.8333, 0.5, 0.3503], ["H", 0.0, 0.8333, 0.3503], ["H", 1.0, 0.3333, 0.3503], ["Ga", 0.9966, 0.4991, 0.0004], ["Ga", 0.1679, 0.8313, 0.0019], ["Ga", 0.0061, 0.9983, 0.0009], ["Ga", 0.1619, 0.328, 0.9999], ["Ga", 0.3292, 0.6588, 0.0009], ["Ga", 0.3353, 0.1646, 0.9998], ["Ga", 0.495, 0.4946, 0.0008], ["Ga", 0.667, 0.8323, 0.9967], ["Ga", 0.5044, 0.003, 0.9974], ["Ga", 0.6689, 0.3326, 0.0013], ["Ga", 0.8339, 0.6703, 0.0003], ["Ga", 0.8332, 0.1666, 0.0007], ["N", 0.1653, 0.663, 0.0148], ["N", 0.3369, 0.9993, 0.014], ["N", 0.1694, 0.1663, 0.0142], ["N", 0.3294, 0.4937, 0.0148], ["N", 0.4994, 0.8306, 0.0117], ["N", 0.5012, 0.3311, 0.0141], ["N", 0.6628, 0.6647, 0.0131], ["N", 0.8352, 0.998, 0.0125], ["N", 0.6685, 0.1671, 0.0148], ["N", 0.8323, 0.502, 0.0143], ["N", 0.001, 0.8311, 0.0154], ["N", 0.9996, 0.3344, 0.0143], ["Ga", 0.1664, 0.6661, 0.0571], ["Ga", 0.3347, 0.0004, 0.0564], ["Ga", 0.1674, 0.1669, 0.0567], ["Ga", 0.3325, 0.499, 0.057], ["Ga", 0.5005, 0.8336, 0.0555], ["Ga", 0.5, 0.3328, 0.0568], ["Ga", 0.6661, 0.6668, 0.0561], ["Ga", 0.8332, 0.9993, 0.056], ["Ga", 0.6665, 0.1664, 0.0569], ["Ga", 0.8333, 0.5005, 0.0569], ["Ga", 0.0001, 0.8328, 0.0574], ["Ga", 0.0002, 0.3338, 0.0568], ["N", 0.0, 0.5, 0.0708], ["N", 0.1667, 0.8333, 0.0708], ["N", 0.0, 0.0, 0.0708], ["N", 0.1667, 0.3333, 0.0708], ["N", 0.3333, 0.6667, 0.0708], ["N", 0.3333, 0.1667, 0.0708], ["N", 0.5, 0.5, 0.0708], ["N", 0.6667, 0.8333, 0.0708], ["N", 0.5, 0.0, 0.0708], ["N", 0.6667, 0.3333, 0.0708], ["N", 0.8333, 0.6667, 0.0708], ["N", 0.8333, 0.1667, 0.0708], ["Ga", 0.0, 0.5, 0.1137], ["Ga", 0.1667, 0.8333, 0.1137], ["Ga", 0.0, 0.0, 0.1137], ["Ga", 0.1667, 0.3333, 0.1137], ["Ga", 0.3333, 0.6667, 0.1137], ["Ga", 0.3333, 0.1667, 0.1137], ["Ga", 0.5, 0.5, 0.1137], ["Ga", 0.6667, 0.8333, 0.1137], ["Ga", 0.5, 0.0, 0.1137], ["Ga", 0.6667, 0.3333, 0.1137], ["Ga", 0.8333, 0.6667, 0.1137], ["Ga", 0.8333, 0.1667, 0.1137], ["N", 0.1667, 0.6667, 0.1277], ["N", 0.3333, 1.0, 0.1277], ["N", 0.1667, 0.1667, 0.1277], ["N", 0.3333, 0.5, 0.1277], ["N", 0.5, 0.8333, 0.1277], ["N", 0.5, 0.3333, 0.1277], ["N", 0.6667, 0.6667, 0.1277], ["N", 0.8333, 1.0, 0.1277], ["N", 0.6667, 0.1667, 0.1277], ["N", 0.8333, 0.5, 0.1277], ["N", 0.0, 0.8333, 0.1277], ["N", 1.0, 0.3333, 0.1277], ["Ga", 0.1667, 0.6667, 0.1705], ["Ga", 0.3333, 1.0, 0.1705], ["Ga", 0.1667, 0.1667, 0.1705], ["Ga", 0.3333, 0.5, 0.1705], ["Ga", 0.5, 0.8333, 0.1705], ["Ga", 0.5, 0.3333, 0.1705], ["Ga", 0.6667, 0.6667, 0.1705], ["Ga", 0.8333, 1.0, 0.1705], ["Ga", 0.6667, 0.1667, 0.1705], ["Ga", 0.8333, 0.5, 0.1705], ["Ga", 0.0, 0.8333, 0.1705], ["Ga", 1.0, 0.3333, 0.1705], ["N", 0.0, 0.5, 0.1845], ["N", 0.1667, 0.8333, 0.1845], ["N", 0.0, 0.0, 0.1845], ["N", 0.1667, 0.3333, 0.1845], ["N", 0.3333, 0.6667, 0.1845], ["N", 0.3333, 0.1667, 0.1845], ["N", 0.5, 0.5, 0.1845], ["N", 0.6667, 0.8333, 0.1845], ["N", 0.5, 0.0, 0.1845], ["N", 0.6667, 0.3333, 0.1845], ["N", 0.8333, 0.6667, 0.1845], ["N", 0.8333, 0.1667, 0.1845], ["Ga", 0.0, 0.5, 0.2273], ["Ga", 0.1667, 0.8333, 0.2273], ["Ga", 0.0, 0.0, 0.2273], ["Ga", 0.1667, 0.3333, 0.2273], ["Ga", 0.3333, 0.6667, 0.2273], ["Ga", 0.3333, 0.1667, 0.2273], ["Ga", 0.5, 0.5, 0.2273], ["Ga", 0.6667, 0.8333, 0.2273], ["Ga", 0.5, 0.0, 0.2273], ["Ga", 0.6667, 0.3333, 0.2273], ["Ga", 0.8333, 0.6667, 0.2273], ["Ga", 0.8333, 0.1667, 0.2273], ["N", 0.1667, 0.6667, 0.2413], ["N", 0.3333, 1.0, 0.2413], ["N", 0.1667, 0.1667, 0.2413], ["N", 0.3333, 0.5, 0.2413], ["N", 0.5, 0.8333, 0.2413], ["N", 0.5, 0.3333, 0.2413], ["N", 0.6667, 0.6667, 0.2413], ["N", 0.8333, 1.0, 0.2413], ["N", 0.6667, 0.1667, 0.2413], ["N", 0.8333, 0.5, 0.2413], ["N", 0.0, 0.8333, 0.2413], ["N", 1.0, 0.3333, 0.2413], ["H", 0.3333, 1.0, 0.2636], ["H", 0.1667, 0.1667, 0.2636], ["H", 0.3333, 0.5, 0.2636], ["H", 0.5, 0.8333, 0.2636], ["H", 0.6667, 0.6667, 0.2636], ["H", 0.6667, 0.1667, 0.2636], ["H", 0.8333, 0.5, 0.2636], ["H", 0.0, 0.8333, 0.2636], ["H", 1.0, 0.3333, 0.2636], ["O", 0.4152, 0.2212, 0.859], ["Ti", 0.2779, 0.7218, 0.7326], ["O", 0.404, 0.9751, 0.8616], ["O", 0.2135, 0.0888, 0.9068], ["O", 0.8182, 0.2602, 0.9106], ["Ga", 0.5197, 0.1473, 0.8432], ["O", 0.5736, 0.5268, 0.864], ["Ga", 0.6669, 0.1804, 0.9383], ["O", 0.8563, 0.9034, 0.7007], ["O", 0.0386, 0.9748, 0.962], ["Ga", 0.8294, 0.3424, 0.7429], ["O", 0.6806, 0.3479, 0.9598], ["O", 0.9861, 0.5243, 0.9598], ["O", 0.192, 0.3575, 0.6551], ["Ga", 0.643, 0.8737, 0.8], ["Ga", 0.0782, 0.2575, 0.741], ["Ga", 0.0462, 0.7228, 0.8892], ["O", 0.7414, 0.7535, 0.9066], ["O", 0.3731, 0.3536, 0.9107], ["Ga", 0.8908, 0.0613, 0.6793], ["O", 0.0012, 0.9767, 0.8167], ["O", 0.1073, 0.2876, 0.7964], ["Ti", 0.7021, 0.5841, 0.7425], ["Ti", 0.1883, 0.5061, 0.8763], ["O", 0.4157, 0.6122, 0.9146], ["O", 0.5461, 0.4923, 0.6529], ["Ga", 0.4001, 0.3787, 0.8694], ["Ti", 0.8828, 0.7974, 0.8242], ["Ga", 0.8248, 0.5252, 0.942], ["O", 0.0153, 0.0326, 0.6544], ["Ti", 0.0157, 0.846, 0.6778], ["O", 0.8934, 0.5607, 0.9039], ["Ti", 0.8829, 0.8608, 0.9338], ["O", 0.7171, 0.7712, 0.813], ["Ga", 0.8507, 0.914, 0.7408], ["O", 0.1464, 0.565, 0.7048], ["O", 0.7936, 0.478, 0.8548], ["O", 0.6529, 0.3066, 0.6532], ["O", 0.4402, 0.8994, 0.753], ["O", 0.6523, 0.5933, 0.7066], ["O", 0.345, 0.8699, 0.7008], ["O", 0.6828, 0.8851, 0.7576], ["O", 0.6479, 0.0118, 0.7012], ["O", 0.8138, 0.1485, 0.6569], ["O", 0.3118, 0.9306, 0.9146], ["O", 0.3275, 0.6963, 0.8613], ["Ti", 0.3955, 0.0014, 0.7796], ["Ti", 0.735, 0.5863, 0.8813], ["Ga", 0.625, 0.0011, 0.7411], ["O", 0.3603, 0.3112, 0.697], ["O", 0.3063, 0.615, 0.7601], ["O", 0.0077, 0.3755, 0.7512], ["Ti", 0.288, 0.7661, 0.8261], ["O", 0.1269, 0.8355, 0.652], ["Ga", 0.9739, 0.1071, 0.7993], ["O", 0.8931, 0.3893, 0.8037], ["O", 0.3427, 0.1556, 0.9593], ["O", 0.8409, 0.7303, 0.6525], ["O", 0.4273, 0.686, 0.7097], ["O", 0.9779, 0.0794, 0.7576], ["O", 0.6945, 0.8304, 0.9566], ["O", 0.9641, 0.6881, 0.6988], ["Ga", 0.0731, 0.4279, 0.7905], ["Ga", 0.1939, 0.5151, 0.6699], ["O", 0.8417, 0.1963, 0.961], ["O", 0.3366, 0.6804, 0.6536], ["Ti", 0.3046, 0.4598, 0.9362], ["O", 0.0193, 0.8379, 0.9154], ["O", 0.0244, 0.5004, 0.6542], ["O", 0.8396, 0.6836, 0.9599], ["O", 0.1387, 0.4004, 0.9114], ["Ga", 0.3675, 0.0928, 0.891], ["O", 0.9292, 0.6702, 0.8044], ["Ti", 0.4741, 0.8402, 0.6785], ["O", 0.1841, 0.6714, 0.9058], ["Ti", 0.401, 0.5499, 0.7399], ["O", 0.1348, 0.7293, 0.7494], ["O", 0.7865, 0.0637, 0.8067], ["O", 0.4447, 0.45, 0.9615], ["Ti", 0.3787, 0.8371, 0.8917], ["O", 0.2641, 0.4163, 0.859], ["O", 0.2647, 0.3767, 0.7397], ["Ga", 0.9672, 0.5275, 0.691], ["O", 0.6511, 0.4868, 0.9187], ["O", 0.1032, 0.7228, 0.8516], ["O", 0.0459, 0.1977, 0.7013], ["O", 0.5131, 0.1789, 0.6972], ["O", 0.8233, 0.3477, 0.7022], ["Ga", 0.9639, 0.5542, 0.8317], ["O", 0.4668, 0.8387, 0.8098], ["Ga", 0.1617, 0.6599, 0.9459], ["Ti", 0.2036, 0.198, 0.6801], ["O", 0.2604, 0.8969, 0.8047], ["O", 0.331, 0.1898, 0.6503], ["O", 0.8769, 0.7462, 0.862], ["O", 0.1857, 0.8247, 0.9619], ["O", 0.5105, 0.9801, 0.6529], ["O", 0.7054, 0.2054, 0.8489], ["O", 0.2806, 0.6029, 0.9618], ["O", 0.5474, 0.8891, 0.9045], ["Ga", 0.6678, 0.6677, 0.6702], ["O", 0.7087, 0.1746, 0.7592], ["O", 0.1349, 0.3032, 0.9595], ["O", 0.9251, 0.0555, 0.923], ["O", 0.1532, 0.5972, 0.8095], ["O", 0.5425, 0.143, 0.8033], ["O", 0.5318, 0.2077, 0.9131], ["Ga", 0.3425, 0.038, 0.7118], ["O", 0.547, 0.0292, 0.9591], ["O", 0.0121, 0.4368, 0.8608], ["O", 0.5497, 0.5541, 0.7611], ["O", 0.1734, 0.0182, 0.6971], ["O", 0.8153, 0.501, 0.7512], ["O", 0.8574, 0.7574, 0.7532], ["Ga", 0.5916, 0.7663, 0.9219], ["Ti", 0.196, 0.9917, 0.939], ["Ga", 0.6755, 0.1808, 0.6796], ["O", 0.337, 0.0695, 0.7511], ["Ga", 0.7431, 0.2073, 0.807], ["O", 0.6232, 0.7993, 0.6565], ["Ti", 0.9723, 0.2276, 0.9325], ["Ga", 0.8262, 0.3483, 0.8757], ["Ti", 0.4976, 0.3371, 0.9346], ["Ga", 0.9693, 0.6781, 0.7658], ["Ga", 0.4979, 0.3112, 0.6714]]}, "definitions": "The barrier for holes is the channel's valence edge less the insulator's, and that for electrons is the insulator's conduction edge less the channel's. By our own rule, the glass's valence edge passes over one filled level for every 20 anions, which in oxides usually puts it 0.2 to 0.7 eV under the highest, and with nitrogen can put it further. Its conduction edge passes over up to as many empty levels that are spread over fewer than ten atoms.", "run_times": ["r²SCAN and HSE06 on the channel's crystal (4 atoms): 11 s on 16 vCPUs (Intel Xeon).", "melt, quench and vibrations of the glass with PET-MAD, 6 runs (116 atoms): 2,229 to 3,043 s each on 4 vCPUs (AMD EPYC).", "r²SCAN relaxation of the glass in the DFT code, 6 runs (116 atoms): 221 to 448 s each on 16 vCPUs (AMD EPYC).", "levels of the glass in the DFT code, once with HSE06 and twice with dielectric-dependent PBE0, 6 runs (116 atoms): 527 to 951 s each on 16 vCPUs (AMD EPYC, Intel Xeon).", "melt and quench of the insulator on the channel with PET-MAD, 10 runs (293 atoms): 1,078 to 2,551 s each on 16 vCPUs (AMD EPYC, Intel Xeon).", "r²SCAN relaxation of the stack in the DFT code, 10 runs (383 atoms): 368 to 882 s each on 16 vCPUs (AMD EPYC, Intel Xeon)."]}